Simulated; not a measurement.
{"formula": "MnNiSb2", "space_group": "P-3m1", "property": "orbital make-up of the electronic states", "method": {"name": "r²SCAN, with Löwdin's projections of the states", "program": "our DFT code", "known_error": "In our tests on 61 crystals, our DFT code and VASP agreed within 0.05 eV on a centre and 1 point on a share nine times in ten, but another choice of orbitals often changes a share by 10 to 60% of itself, and typically moves a centre by 0.1 eV, or by 0.3 for an early metal's d and 0.7 for a metal's p."}, "notes": ["Our DFT code projects the states on free atoms' orbitals, made orthogonal by Löwdin's method, and our own script averages over energy, so counts and shares are approximate.", "A shell's centre is the mean energy of the middle 80% of its filled states, over all its element's atoms, and its marks are the means around their 10% and 90% points. Its count includes its share of the bonds, so a formally empty shell has one too.", "Energies are from the Fermi level, and states are counted down to −12 eV, or −17 for Sb 5s and Sb 5p. A shell may have gaps between its marks, so its centre is a mean and needn't be a level. Weight in a distant band can pull a mark far out, and the centre too.", "Densities of states are of both spins, and are converged to about 5%, except beside narrow peaks and in dips. Those at the Fermi level are averaged over about 0.1 eV, so beside a steep edge they take in its tail.", "The rest of the states lies in shells that aren't named, such as most elements' outer s, or in no orbital, as between the atoms. Most metals' empty p shells aren't projected on, so their neighbours' counts and shares take in part of that weight.", "These states are calculated without spin–orbit coupling, which would split Sb 5p.", "The remaining notes are on the crystal's structure and ground state.", "r²SCAN can give a metal moments that are too large, or that the real one lacks, and can choose the wrong order."], "values": {"filled_shells": {"Mn 3d": {"electrons_per_atom": 5.6, "centre_eV": -3.46, "lower_mark_eV": -4.8, "upper_mark_eV": -1.5}, "Ni 3d": {"electrons_per_atom": 8.9, "centre_eV": -2.37, "lower_mark_eV": -3.8, "upper_mark_eV": -1.2}, "Sb 5s": {"electrons_per_atom": 1.7, "centre_eV": -9.92, "lower_mark_eV": -11.8, "upper_mark_eV": -4.9}, "Sb 5p": {"electrons_per_atom": 3.6, "centre_eV": -3.76, "lower_mark_eV": -6.6, "upper_mark_eV": -1.1}}, "states_at_the_fermi_level_per_eV_per_atom": 0.57, "mean_states_per_eV_per_atom_in_ranges_from_the_fermi_level": {"−1.5 to 0 eV": 0.49, "−0.3 to 0 eV": 0.56, "0 to 0.3 eV": 0.56, "0 to 1.5 eV": 0.67}, "shares_at_the_fermi_level_percent": {"Sb 5p": 35, "Ni 3d": 29, "Mn 3d": 24, "Sb 5s": 5, "the rest": 7}, "states_at_the_fermi_level_per_eV_per_atom_of_its_element": {"Mn 3d": 0.55, "Ni 3d": 0.65, "Sb 5s": 0.06, "Sb 5p": 0.4}}, "structure": {"cell": {"a": 4.053, "c": 5.421}, "sites": [["Mn", "1a", 0, 0, 0], ["Ni", "1b", 0, 0, 0.5], ["Sb", "2d", "1/3", "2/3", 0.2776]], "relaxed_in": "r²SCAN", "starting_structure": "a calculated one from the Materials Project"}, "ground_state": {"method": "r²SCAN", "program": "our DFT code", "energy_above_hull_meV_per_atom": 74, "magnetic_order": "antiferromagnetic"}, "notes_on_the_results": {"notes": ["Within 1.5 eV of the Fermi level the density of states, per eV and atom and averaged over about 0.1 eV, is highest (1.03) at +1.35 eV. Within 1.5 eV of the Fermi level it is lowest (0.39) at −0.70 eV."]}, "run_times": {"this_property": ["Our DFT code, r²SCAN single point with density of states (8 atoms, 400 k-points, 2,166-point k-mesh for the density of states, spin-polarised): 34 s on 16 vCPUs (AMD EPYC)."]}}